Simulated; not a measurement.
{"formula": "Ag3PTe4", "space_group": "Pmn2_1", "property": "relaxed structure and formation energy", "method": {"name": "r²SCAN+rVV10", "program": "dft", "known_error": "On compounds with a large volume per atom in our tests, it missed measured formation enthalpies by 0.06 eV per atom and volumes by 1.7% on average. Its competing phases and elements may have used one too. Put on one zero, their energies agreed within 0.13 meV per atom in nine of ten, but about one magnetic run in fifty ended in another state."}, "notes": ["A learned potential took the relaxation's first steps, and DFT finished it. No distortion of lower symmetry was looked for, except any that an order of spins or orbitals brings, so the crystal may be unstable against one.", "The values with spin–orbit coupling rest on a further run, with no atom moved. All the others leave it out.", "The hull is built from a list of measured and predicted phases of these elements, in the same method. Most of those were relaxed by a learned potential and then loosely by DFT, which in a few left the potential's cell as it was.", "In our tests the cohesive energies of 22 transition metals missed by 0.4 eV per atom on average, and a compound carries its elements' errors in proportion.", "A label such as Ag1 counts that element's sites, in the structure's order.", "The formation energy is relative to fcc Ag, black P (measured enthalpies usually start from red P or else from white P, which lies higher) and trigonal Te.", "Our list of phases has no other structure of this formula, so none was compared.", "Its two gaps alone don't show whether spin–orbit coupling has inverted the bands.", "r²SCAN+rVV10 puts Cu's and Ag's filled d levels too high, so such a compound's gap is typically 0.6 to 1.1 eV too narrow, and can close.", "With spin–orbit coupling a gap in r²SCAN+rVV10 is usually too narrow, unless the bands are inverted, so it needn't be nearer the real one than the gap without."], "caution": "Some of these results are doubtful; see the notes after them.", "values": {"formation_energy_eV_per_atom": 0.035, "energy_above_hull_meV_per_atom": 83, "cohesive_energy_eV_per_atom": 2.85, "band_gap_eV": 0.17, "gap_is_direct": true, "least_direct_gap_eV": 0.17, "density_g_per_cm3": 6.05, "volume_Å3_per_atom": 29.7, "magnetic_order": "none", "formation_energy_with_spin_orbit_eV_per_atom": 0.039, "band_gap_with_spin_orbit_eV": 0.06, "least_direct_gap_with_spin_orbit_eV": 0.06, "dimensions_of_bonding": 3, "is_polar": true, "nearest_neighbours_Å": {"P–Te": 2.47, "Ag–Te": 2.73}, "neighbours": {"Ag1": "4 Te (1 at 2.76, 2 at 2.79 and 1 at 2.83 Å) [AgTe₄ tetrahedron, angles 104 to 116°]", "Ag2": "4 Te (2 at 2.73, 1 at 2.77 and 1 at 2.81 Å) [AgTe₄ tetrahedron, angles 98 to 124°]", "P": "4 Te (1 at 2.47, 1 at 2.49 and 2 at 2.50 Å)", "Te1": "1 P at 2.47 Å and 3 Ag (2 at 2.73 and 1 at 2.83 Å)", "Te2": "1 P at 2.49 Å and 3 Ag (1 at 2.76 and 2 at 2.77 Å)", "Te3": "1 P at 2.50 Å and 3 Ag (1 at 2.73, 1 at 2.79 and 1 at 2.81 Å)"}, "lowest_mixture_of_other_formulas": [{"formula": "Ag2Te", "space_group": "P2_1/c", "share_of_atoms": 0.511, "formation_energy_eV_per_atom": -0.081, "structure_is_from": "the Materials Project"}, {"formula": "Te", "share_of_atoms": 0.33}, {"formula": "Ag3P11", "space_group": "Cm", "share_of_atoms": 0.159, "formation_energy_eV_per_atom": -0.044, "structure_is_from": "the Materials Project"}], "energy_above_that_mixture_meV_per_atom": 83}, "structure": {"cell": {"a": 8.651, "b": 7.583, "c": 7.243}, "sites": [["Ag", "2a", 0, 0.1494, 0], ["Ag", "4b", 0.2335, 0.3052, 0.4507], ["P", "2a", 0, 0.819, 0.4723], ["Te", "2a", 0, 0.1173, 0.6102], ["Te", "2a", 0, 0.8065, 0.1286], ["Te", "4b", 0.2344, 0.6547, 0.5783]], "relaxed_in": "r²SCAN+rVV10", "before_relaxation": {"source": "a calculated one from the Open Quantum Materials Database", "space_group": "Pmn2_1", "cell": {"a": 8.803, "b": 7.705, "c": 7.329}, "sites": [["Ag", "2a", 0, 0.1517, 0], ["Ag", "4b", 0.2349, 0.3066, 0.454], ["P", "2a", 0, 0.8193, 0.4727], ["Te", "2a", 0, 0.1177, 0.6086], ["Te", "2a", 0, 0.8092, 0.1283], ["Te", "4b", 0.2335, 0.6557, 0.5793]]}}, "notes_on_the_results": {"notes": ["With a gap as narrow as this crystal's, r²SCAN+rVV10 can put the wrong valley lowest, as it does in Ge.", "The relaxed crystal is itself among the listed phases, one built by analogy with a form of Ag₃PSe₄.", "No moments survive from a start with parallel spins.", "The band gap is direct, at Γ."]}, "run_times": {"relaxation_and_ground_state": ["The learned potential PET-MAD, first guess at the structure, which DFT may not use (16 atoms): 10 s on 4 vCPUs (Intel Xeon).", "r²SCAN+rVV10 single point, 6 runs (16 atoms): from 14 s (36 k-points, light settings) to 3.0 min (128 k-points) on 4 vCPUs, summing to 6.0 min.", "r²SCAN+rVV10 relaxation (16 atoms, 48 k-points, 6 steps): 20 s on 16 vCPUs (AMD EPYC).", "r²SCAN+rVV10 single point with band energies (16 atoms, 48 k-points, bands at 74 k-points): 4 s on one H100 GPU.", "r²SCAN+rVV10 single point with band energies, 3 runs (16 atoms, 48 k-points): from 29 s (bands at 14 k-points) to 41 s (bands at 1 k-point) on 4 vCPUs (Intel Xeon), summing to 1.7 min.", "r²SCAN+rVV10+SOC single point with band energies (16 atoms, 36 k-points, bands at 13 k-points): 78 s on 4 vCPUs (AMD EPYC 9R45).", "r²SCAN+rVV10+SOC single point with band energies (16 atoms, 36 k-points, with a search for the band edges over many further k-points): 28 s on 16 vCPUs (AMD EPYC).", "Together these used 49 vCPU-minutes and 4 s of an H100."]}}